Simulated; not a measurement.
{"formula": "K2BaBe2F8", "space_group": "R-3m", "property": "refractive index and optical absorption", "method": {"name": "r²SCAN by independent particles, moved to HSE06's gap, without excitons, local fields, phonons or spin–orbit coupling", "program": "dft", "known_error": "In our tests on 54 crystals with direct gaps over 1.2 eV, it missed the refractive index measured below the gap by 3% on average, while Abbe numbers were about a quarter too high, and absorption near the edge was often only half the measured."}, "notes": ["The onsets rest on HSE06's gap, which is too narrow in such halides, and leave out excitons, which lower a real edge and so take back part of that error. In our tests on five, that gap lay from 1.5 eV under the measured edge of absorption to 0.3 above it.", "The remaining notes are on the crystal's structure and ground state.", "The gap of a halide in r²SCAN is typically 25 to 35% too narrow, by our tests."], "structure": {"cell": {"a": 5.444, "c": 20.93}, "sites": [["K", "6c", 0, 0, 0.2033], ["Ba", "3a", 0, 0, 0], ["Be", "6c", 0, 0, 0.4079], ["F", "6c", 0, 0, 0.3332], ["F", "18h", 0.1551, 0.8449, 0.568]], "relaxed_in": "r²SCAN", "starting_structure": "a calculated one, made by putting other elements into a structure from the Materials Project or the Crystallography Open Database and relaxing it with the learned potential PET-OMat"}, "values": {"refractive_index_at_long_wavelengths": 1.43, "electronic_permittivity": 2.06, "refractive_index_at_589_nm": 1.44, "birefringence_at_long_wavelengths": 0.006, "birefringence_at_589_nm": 0.006, "abbe_number": 120, "onset_of_direct_absorption_at_1_per_μm_eV": 9.87, "onset_above_band_gap_eV": 0.16, "onset_of_direct_absorption_at_10_per_μm_eV": 10.37, "direct_absorption_at_589_nm_per_μm": 0, "efficiency_of_an_ideal_solar_cell_0.5_μm_thick_by_direct_absorption_percent": 0.0}, "ground_state": {"method": "r²SCAN", "program": "dft", "energy_above_hull_meV_per_atom": 0, "magnetic_order": "none"}, "notes_on_the_results": {"notes": ["Every transition is moved up by 1.33 eV, which makes the least direct gap 9.80 eV, as in HSE06. The band gap in HSE06 is 9.72 eV, and without phonons nothing is absorbed between the two.", "The transition across r²SCAN's least direct gap, at Γ, is forbidden or nearly so: its Kane energy 2|p|²/m is under 0.01 eV. The first transition at that point whose mean Kane energy is 1 eV or more lies 0.06 eV higher.", "Some polarisation reaches 1 per μm at 9.86 eV, and at 9.96 eV all of them do, a spread of 0.10 eV. By axis, it is first reached at 9.86 eV across c and 9.96 eV along c.", "Up to 17 eV, the mean ε₂, smoothed by 0.1 eV, has peaks of 2.1 at 13.0 eV and 1.8 at 13.8 eV."]}, "run_times": {"this_property": ["HSE06 single point with band energies (13 atoms, 36 k-points, bands at 4 k-points): 15 s on 16 vCPUs (AMD EPYC).", "r²SCAN single point with independent-particle optics (13 atoms, 108 k-points, 97 bands, k·p interpolation between the k-points): 35 s on 4 vCPUs (AMD EPYC).", "r²SCAN single point with independent-particle optics (13 atoms, 108 k-points, 1 k-point for the optics, 37 empty bands): 10 s on 4 vCPUs (AMD EPYC).", "Together these used 7.0 vCPU-minutes."]}}